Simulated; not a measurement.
{"formula": "Bi2(SO4)3", "space_group": "R-3c", "property": "band gap under pressure", "method": {"name": "r²SCAN, from cells of slightly less and more volume with the shape and atoms relaxed, at 0 K", "program": "dft", "known_error": "In our tests of r²SCAN on nine mostly stiff crystals without moments, the gap's dE/d ln V was on average 1.0 eV from the measured one and its dE/dP 7 meV per GPa, though a soft crystal's error per GPa can be many times that."}, "notes": ["The slopes leave out spin–orbit coupling, which can change them.", "The remaining notes are on the crystal's structure and ground state.", "With spin–orbit coupling a gap in r²SCAN is usually too narrow, so it needn't be nearer the real one than the gap without."], "caution": "Some of these results are doubtful; see the notes after them.", "values": {"gap_slope_with_pressure_meV_per_GPa": null, "gap_slope_with_log_volume_eV": null, "least_direct_gap_slope_with_log_volume_eV": null, "hydrostatic_bulk_modulus_GPa": 22.7}, "structure": {"cell": {"a": 9.343, "c": 23.494}, "sites": [["Bi", "12c", 0, 0, 0.1424], ["S", "18e", 0.3, 0, 0.25], ["O", "36f", -0.0016, 0.2104, 0.1982], ["O", "36f", 0.016, 0.2001, 0.9184]], "relaxed_in": "r²SCAN", "starting_structure": "a calculated one from the Alexandria database"}, "ground_state": {"method": "r²SCAN", "program": "dft", "energy_above_hull_meV_per_atom": 40, "band_gap_eV": 4.52, "band_gap_with_spin_orbit_eV": 3.34, "magnetic_order": "none"}, "notes_on_the_results": {"notes": ["With 2% less and more volume (steps of 0.02 in ln V), and the shape and atoms relaxed, the pressure changes by +0.49 and −0.42 GPa, which is a bulk modulus of 22.7 GPa. Each 1% of volume changes a by 0.13% and c by 0.73%.", "The r²SCAN gap changes by −68 meV when squeezed and by +38 meV when stretched. Those make no single slope. The squeezed side alone gives a dE/d ln V of 3.42 eV and the stretched side 1.92, and neither counts as a result.", "The least direct gap changes by −68 meV when squeezed and by +38 meV when stretched. Those make no single slope. The squeezed side alone gives a dE/d ln V of 3.42 eV and the stretched side 1.92, and neither counts as a result.", "A small strain leads to a lower energy, so the structure may be unstable, and these results are for it with its symmetry kept.", "The remaining notes are on the crystal's structure and ground state.", "The crystal lies 40 meV per atom above another structure of this formula, one from the Materials Project in space group C2/c.", "Without spin–orbit coupling, a wide gap in r²SCAN of an oxide of Bi is typically within about 10% of the measured edge of absorption."]}, "run_times": {"this_property": ["r²SCAN relaxation in a fixed cell, 7 runs (34 atoms, 4×4×4 k-mesh): from 21 s (3 steps) to 41 s (8 steps) on 16 vCPUs (AMD EPYC), summing to 3.5 min.", "r²SCAN single point with band energies, 3 runs (34 atoms, 16 k-points): from 7 s to 13 s (both of those: bands at 22 k-points) on 16 vCPUs (AMD EPYC), summing to 30 s.", "Together these used 63 vCPU-minutes."]}}